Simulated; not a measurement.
{"material": "GaN with Li on 8.33% of the cation sites and Zr on 16.7% of the cation sites, stress-free", "series": ["GaN with 4 Li on cation sites and 8 X on cation sites, in a cell of 48 formula units, stress-free: the element X changes", "GaN with n Li on cation sites and 2n Zr on cation sites, in a cell of 48 formula units, stress-free: the number n changes"], "method": "Plane-wave PAW DFT in our DFT code, with static nuclei, in a neutral periodic cell of 48 formula units, Ga36Zr8Li4N48. Structures were searched with the learned potential PET-MAD, which also proposed the steps, and relaxed on r²SCAN+rVV10's forces at the k-point (¼, ¼, ¼). Values in r²SCAN, PBEsol and LDA are each relaxed again in that functional, on its own lattice, and HSE06's are single points on the r²SCAN+rVV10 structures. Energies, gaps and charges are taken on four k-points that include Γ, after a search for lower electronic states, which also tries spin in the main method, and in the others if the gap is narrow. A gap is between the last filled and the first empty level there, a defect's included. The smooth cutoff is centred at 570 eV, or 510 eV in HSE06. The cell's size and c/a are free, and it keeps its hexagonal shape. The cations are in one fixed quasi-random arrangement. Coordinations are Hoppe's effective ones, with their weighted bond lengths. The dopants' and vacancies' sites aren't searched again in the reversed state, so it can differ in energy. Uniform reversal is a climbing elastic band on which the columns of atoms along c are held in step. The atoms are otherwise free. A barrier is its top over the starting state. That top wasn't tested for a second unstable direction, so a lower way may lie beside it. The polarisation is half the charge that a reversal moves along c, by Berry phases. Those phases, and the images' and the reversed state's energies, are at (¼, ¼, ¼). The steepest slope is the field along c at which the band's own path would run downhill throughout. Nothing is relaxed in a field, so it only estimates the intrinsic coercive field. Real films switch by nuclei and moving walls, at lower fields. The free path holds no atoms, and its barrier depends on the cell's size. It was searched with PET-MAD, on which its way between the saddles rests. The other methods have only the saddle that is highest in the main one.", "known_errors": ["The checks against measurements give mean differences, for r²SCAN+rVV10 unless another method is named. Our marks were set beforehand. A value's is in brackets, and changes between compositions or stresses have to be within 50% of their size, with 80% going the right way.", "The polarisation, against the remanent one of AlScN, AlBN, AlYN, AlGdN, GaScN and ZnMgO films: 7% off on 15 values (mark 10%); the changes are 37% off; 6 of 6 go the right way. This met our marks.", "The steepest slope of a uniform reversal's energy against its polarisation, in stress-free cells, against alloy films' coercive fields: 4.0 times as large on 9 values (mark 50%). This missed our marks. In clamped AlScN it's 6 times. Films switch by nuclei and moving walls.", "That slope's relative changes, against those of coercive fields: the changes are 39% off; 12 of 14 go the right way. This met our marks.", "Barriers have no measured values. Other dopants weren't checked, nor the effects of vacancies.", "VASP's r²SCAN+rVV10 differs by 1% on 6 barriers (of 228 meV per formula unit on average).", "In undoped crystals, on 24 barriers (of 409 meV per formula unit on average), the differences from the RPA are 3% for r²SCAN+rVV10, 4% for r²SCAN, 8% for PBEsol, 4% for LDA and 2% for HSE06.", "The free path is searched twice, the second time harder, and the lower sound one is kept. ", "Our DFT code warns that the Berry phases' mesh is coarse, but 2×2×4 k-points changed 7 polarisations by 0.2% at most.", "Another quasi-random arrangement of the dopants changed 12 uniform barriers by 4% on average, and 19 meV per formula unit at most."], "starting_state": {"r²SCAN+rVV10": {"a_A": 3.266, "c_A": 5.178, "c_over_a": 1.586, "mean_u": 0.3833, "least_and_most_buckling_of_a_column_A": [0.47, 0.72], "volume_per_cation_site_A3": 23.91, "by_element": {"Ga": {"coordination": 3.9, "bond_A": 1.951, "bader_charge_e": 1.65}, "Zr": {"coordination": 4.0, "bond_A": 2.063, "bader_charge_e": 2.3}, "Li": {"coordination": 3.9, "bond_A": 2.069, "bader_charge_e": 0.88}, "N": {"coordination": 3.9, "bond_A": 1.975, "bader_charge_e": -1.69}}}, "gap_eV": {"r²SCAN+rVV10": 1.6, "HSE06": 2.37}}, "uniform_reversal": {"by the layered hexagonal structure": {"motion": "Each buckled layer flattens, and buckles the other way.", "barrier_meV_per_formula_unit": {"r²SCAN+rVV10": 261.6, "r²SCAN": 270.1, "PBEsol": 240.8, "LDA": 247.1, "HSE06": 263.2}, "polarisation_uC_per_cm2": {"r²SCAN+rVV10": 121.6, "r²SCAN": 121.6, "PBEsol": 121.5, "LDA": 123.0}, "steepest_slope_as_a_field_there_and_back_MV_per_cm": {"r²SCAN+rVV10": [22.6, 24.8], "r²SCAN": [22.8, 24.7], "PBEsol": [20.8, 22.6], "LDA": [21.7, 23.9]}, "reversed_state's_energy_meV_per_formula_unit": {"r²SCAN+rVV10": 3.0, "r²SCAN": 3.1, "PBEsol": 2.6, "LDA": 2.6}, "r²SCAN+rVV10": {"anions'_mean_travel_against_the_cations_A": 1.205, "effective_charge_of_an_anion_over_that_travel_e": -3.01, "images": {"charge_switched_uC_per_cm2": [0.0, 7.0, 17.4, 33.0, 56.3, 87.3, 124.0, 157.9, 187.8, 210.6, 225.9, 236.0, 243.2], "energy_meV_per_formula_unit": [0.0, 11.1, 43.8, 96.1, 163.7, 230.8, 261.6, 235.2, 173.0, 105.2, 50.0, 14.8, 3.0], "largest_force_left_eV_per_A": 0.08}}, "top": {"r²SCAN+rVV10": {"a_A": 3.402, "c_A": 4.622, "c_over_a": 1.359, "mean_u": 0.5016, "least_and_most_buckling_of_a_column_A": [-0.01, 0.02], "volume_per_cation_site_A3": 23.16, "by_element": {"Ga": {"coordination": 3.8, "bond_A": 1.969, "bader_charge_e": 1.68}, "Zr": {"coordination": 4.5, "bond_A": 2.103, "bader_charge_e": 2.33}, "Li": {"coordination": 4.2, "bond_A": 2.112, "bader_charge_e": 0.88}, "N": {"coordination": 3.9, "bond_A": 2.001, "bader_charge_e": -1.72}}}, "gap_eV": {"r²SCAN+rVV10": 1.36, "HSE06": 2.07}}}}, "lowest_free_path_found": {"search": "PET-MAD relaxed 10 paths, towards 1 reversed state. The one that was kept, by its r²SCAN+rVV10 top, began as the route by the layered hexagonal structure, taken by single columns. It has 17 high summits in PET-MAD, of which r²SCAN+rVV10 refined 1.", "barrier_meV_per_formula_unit": {"r²SCAN+rVV10": 82.3, "r²SCAN": 77.1, "PBEsol": 76.3, "LDA": 82.4, "HSE06": 73.3}, "r²SCAN+rVV10": {"barrier_eV_per_cell": 3.95, "barrier_over_the_lowest_uniform_one": 0.31, "columns_at_the_top": {"under a fifth of the way": 8, "on their way": 1, "over four fifths of the way": 15}}, "top": {"r²SCAN+rVV10": {"a_A": 3.274, "c_A": 5.263, "c_over_a": 1.607, "mean_u": 0.5402, "least_and_most_buckling_of_a_column_A": [-0.69, 0.77], "volume_per_cation_site_A3": 24.42, "by_element": {"Ga": {"coordination": 3.9, "bond_A": 1.948, "bader_charge_e": 1.65}, "Zr": {"coordination": 4.0, "bond_A": 2.056, "bader_charge_e": 2.3}, "Li": {"coordination": 3.7, "bond_A": 2.064, "bader_charge_e": 0.88}, "N": {"coordination": 3.8, "bond_A": 1.972, "bader_charge_e": -1.7}}}, "gap_eV": {"r²SCAN+rVV10": 1.57, "HSE06": 2.37}}}, "changes": {"from": "GaN, stress-free", "the barrier to uniform reversal by the layered hexagonal structure, in meV per formula unit": {"r²SCAN+rVV10": -228.6, "r²SCAN": -225.3, "PBEsol": -227.3, "LDA": -239.9, "HSE06": -226.5, "methods_agree_on_the_sign": "yes"}, "the barrier on the lowest free path found, in meV per formula unit": {"r²SCAN+rVV10": -43.9, "r²SCAN": -42.9, "PBEsol": -42.2, "LDA": -44.2, "HSE06": -43.1, "methods_agree_on_the_sign": "yes"}, "the polarisation that reverses by the layered hexagonal structure, in μC/cm²": {"r²SCAN+rVV10": -12.6, "r²SCAN": -11.9, "PBEsol": -12.2, "LDA": -13.6, "methods_agree_on_the_sign": "yes"}}, "r²SCAN+rVV10_structure_at_the_top_by_the_layered_hexagonal_structure": {"cell_A": [[10.206, 0.0, 0.0], [0.0, 11.785, 0.0], [0.0, 0.0, 9.244]], "fractional_positions": {"Ga": "0.9961 0.0030 0.9704; 0.1612 0.2527 0.9480; 0.0041 0.1645 0.2230; 0.1665 0.4113 0.2140; 0.9943 0.0013 0.4701; 0.1619 0.2527 0.4924; 0.9969 0.1667 0.7176; 0.1603 0.4197 0.7229; 0.9987 0.4977 0.9618; 0.0069 0.6708 0.2290; 0.1620 0.9173 0.2258; 0.9956 0.5018 0.4780; 0.1666 0.7488 0.4702; 0.9937 0.6716 0.7121; 0.1567 0.9129 0.7143; 0.3267 0.1719 0.2279; 0.4973 0.4117 0.2238; 0.5028 0.2500 0.4799; 0.3308 0.5030 0.9742; 0.5024 0.7379 0.0022; 0.4988 0.9169 0.2254; 0.5030 0.7445 0.4397; 0.5037 0.9022 0.7165; 0.8390 0.2503 0.9613; 0.6694 0.1624 0.2331; 0.6709 0.9965 0.4702; 0.8353 0.2494 0.4794; 0.6718 0.1628 0.7114; 0.8332 0.4207 0.7198; 0.6689 0.5096 0.9864; 0.8321 0.7406 0.9943; 0.8402 0.9138 0.2304; 0.6702 0.5071 0.4545; 0.8283 0.7446 0.4483; 0.6698 0.6766 0.7204; 0.8379 0.9103 0.7101", "Zr": "0.1669 0.7424 0.9691; 0.3289 0.0017 0.9589; 0.5028 0.2512 0.9672; 0.3340 0.0027 0.4833; 0.5069 0.4253 0.7170; 0.3250 0.5064 0.4613; 0.6759 0.9908 0.9712; 0.8367 0.4136 0.2210", "Li": "0.3301 0.1748 0.7139; 0.3335 0.6726 0.2200; 0.3373 0.6728 0.7170; 0.6660 0.6716 0.2211", "N": "0.0006 0.0028 0.2218; 0.1618 0.2492 0.2225; 0.9985 0.1654 0.4747; 0.1513 0.4148 0.4708; 0.9956 0.0022 0.7205; 0.1531 0.2556 0.7199; 0.9986 0.1673 0.9681; 0.1650 0.4174 0.9690; 0.0093 0.5046 0.2210; 0.1615 0.7588 0.2152; 0.9993 0.6651 0.4692; 0.1560 0.9158 0.4718; 0.9959 0.5033 0.7208; 0.1545 0.7535 0.7248; 0.9919 0.6563 0.9737; 0.1559 0.9226 0.9692; 0.3298 0.0044 0.2206; 0.5029 0.2451 0.2191; 0.3337 0.1788 0.4671; 0.5107 0.4152 0.4759; 0.3326 0.9908 0.7182; 0.5137 0.2486 0.7295; 0.3238 0.1748 0.9773; 0.5020 0.4249 0.9664; 0.3332 0.4841 0.2260; 0.5028 0.7608 0.2216; 0.3309 0.6755 0.4653; 0.5087 0.9167 0.4677; 0.3250 0.4930 0.7123; 0.5074 0.7485 0.7219; 0.3389 0.6601 0.9750; 0.4993 0.9086 0.9739; 0.6700 0.9994 0.2194; 0.8354 0.2391 0.2260; 0.6675 0.1642 0.4723; 0.8318 0.4162 0.4681; 0.6712 0.9978 0.7234; 0.8318 0.2526 0.7168; 0.6803 0.1664 0.9740; 0.8332 0.4140 0.9743; 0.6585 0.4914 0.2188; 0.8433 0.7522 0.2253; 0.6671 0.6653 0.4794; 0.8331 0.9154 0.4668; 0.6808 0.5098 0.7240; 0.8357 0.7526 0.7195; 0.6697 0.6674 0.9644; 0.8462 0.9055 0.9754"}}, "run_times": ["one route's r²SCAN+rVV10 relaxations and elastic bands in our DFT code, with starts and steps from PET-MAD (96 atoms): 862 s on 4 vCPUs (AMD EPYC).", "a search for paths with PET-MAD, and its r²SCAN+rVV10 saddles in our DFT code (96 atoms): 2,532 s on 8 vCPUs (AMD EPYC).", "a search for paths with PET-MAD, and its r²SCAN+rVV10 saddles in our DFT code (96 atoms): 5,323 s on 16 vCPUs (AMD EPYC).", "r²SCAN+rVV10 single points in our DFT code, with a search for lower electronic states and Bader charges (96 atoms): 339 s on 16 vCPUs (AMD EPYC).", "the phases, bands and saddle relaxed again in r²SCAN, in our DFT code, with steps from PET-MAD (96 atoms): 641 s on 8 vCPUs (AMD EPYC 9755).", "r²SCAN single points in our DFT code, with a search for lower electronic states (96 atoms): 409 s on 8 vCPUs (AMD EPYC 9755).", "the phases, bands and saddle relaxed again in PBEsol, in our DFT code, with steps from PET-MAD (96 atoms): 509 s on 8 vCPUs (AMD EPYC 9755).", "PBEsol single points in our DFT code, with a search for lower electronic states (96 atoms): 105 s on 8 vCPUs (AMD EPYC 9755).", "the phases, bands and saddle relaxed again in LDA, in our DFT code, with steps from PET-MAD (96 atoms): 489 s on 8 vCPUs (AMD EPYC 9755).", "LDA single points in our DFT code, with a search for lower electronic states (96 atoms): 104 s on 8 vCPUs (AMD EPYC 9755).", "HSE06 single points in our DFT code, with a search for lower electronic states (96 atoms): 102 s on one H100.", "r²SCAN+rVV10 single points in our DFT code, with a search for lower electronic states and Berry phases (96 atoms): 416 s on 8 vCPUs (AMD EPYC).", "r²SCAN single points in our DFT code, with a search for lower electronic states and Berry phases (96 atoms): 548 s on 8 vCPUs (AMD EPYC 9755).", "PBEsol single points in our DFT code, with a search for lower electronic states and Berry phases (96 atoms): 142 s on 8 vCPUs (AMD EPYC 9755).", "LDA single points in our DFT code, with a search for lower electronic states and Berry phases (96 atoms): 143 s on 8 vCPUs (AMD EPYC 9755)."]}